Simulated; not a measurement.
{"material": "amorphous Fe₇₀B₂₂Nb₈", "nominal_atomic_percent": {"B": 22.0, "Fe": 70.0, "Nb": 8.0}, "how_its_cells_were_made": "The learned potential PET-OMat-S 1.0 cooled 4 melts of about 100 atoms (starting temperature 2800 to 3200 K) at 78 to 89 K/ps, with its pressure corrected to DFT's, to 45% of their starting temperature, and then to 300 K in a few ps. VASP, in r²SCAN at one k-point, with collinear spin from a ferromagnetic start, then relaxed each glass's atoms and volume at 0 K. So fast a quench leaves more disorder than a real glass has, and the composition may really crystallise or unmix.", "cell": "Number 3 of 3. One cell's values scatter about the glass's.", "atoms_in_the_cell": {"B": 22, "Fe": 70, "Nb": 8}, "structure": {"method": "A learned potential's quench, relaxed in r²SCAN by VASP.", "cubic_cell_side_angstrom": 10.301, "positions_angstrom": {"B": [[3.92, 1.77, 3.92], [9.85, 2.98, 1.05], [9.96, 7.99, 3.22], [7.29, 1.84, 4.73], [4.05, 0.52, 7.97], [3.3, 5.67, 5.26], [5.93, 2.98, 9.9], [4.96, 7.88, 7.73], [3.88, 7.05, 8.81], [7.64, 0.04, 7.66], [0.1, 0.25, 10.12], [6.05, 4.86, 6.1], [9.73, 4.07, 4.7], [4.68, 6.58, 3.55], [7.04, 7.81, 5.12], [8.65, 7.68, 8.1], [9.22, 7.13, 1.91], [0.71, 5.89, 9.86], [4.31, 5.47, 2.17], [3.4, 9.58, 1.91], [0.8, 3.06, 5.33], [3.14, 1.96, 8.6]], "Fe": [[2.59, 1.17, 2.25], [3.75, 3.28, 2.13], [6.78, 7.39, 9.41], [5.53, 2.82, 5.67], [3.15, 8.98, 8.39], [1.69, 0.56, 8.48], [9.26, 5.85, 3.58], [5.94, 4.26, 1.64], [6.88, 6.05, 3.88], [2.14, 7.38, 9.91], [9.9, 5.05, 1.08], [6.95, 8.36, 7.15], [7.76, 5.95, 1.21], [5.59, 8.59, 3.69], [0.97, 6.95, 1.8], [1.83, 9.59, 0.56], [3.44, 9.99, 4.08], [3.87, 3.7, 9.77], [5.54, 0.6, 4.64], [8.11, 1.85, 6.68], [4.0, 4.39, 6.81], [7.78, 6.08, 6.52], [5.45, 5.87, 7.92], [4.51, 9.28, 6.25], [2.92, 3.4, 4.81], [0.12, 1.16, 2.33], [5.27, 6.8, 5.7], [2.45, 5.28, 8.64], [0.4, 1.26, 6.47], [3.38, 1.43, 6.19], [0.46, 8.91, 8.87], [6.49, 1.87, 1.22], [7.06, 3.76, 7.77], [9.68, 9.25, 1.46], [3.34, 7.78, 4.59], [7.61, 9.95, 5.38], [0.12, 4.01, 9.15], [2.24, 5.05, 0.92], [8.07, 3.46, 10.25], [7.93, 8.27, 3.23], [1.47, 4.89, 6.04], [4.96, 4.63, 4.25], [9.63, 3.86, 6.82], [8.56, 5.58, 8.87], [6.27, 4.99, 9.82], [4.28, 6.0, 0.14], [5.01, 0.48, 2.39], [7.02, 1.34, 9.22], [5.78, 6.98, 1.73], [7.67, 3.91, 5.2], [9.4, 1.95, 4.63], [5.9, 2.57, 3.33], [9.58, 1.55, 8.59], [5.68, 9.65, 8.74], [9.12, 7.71, 5.38], [4.99, 2.57, 8.08], [8.41, 9.47, 9.35], [4.39, 8.52, 0.26], [1.74, 3.03, 7.52], [3.05, 6.95, 6.88], [1.61, 1.28, 4.37], [7.84, 0.57, 3.01], [9.9, 9.84, 4.29], [3.28, 7.47, 2.13], [1.5, 9.19, 3.03], [8.78, 1.2, 0.65], [9.42, 9.54, 6.99], [5.95, 0.81, 6.91], [2.71, 5.36, 3.34], [9.43, 7.37, 10.17]], "Nb": [[1.55, 2.28, 0.19], [1.15, 6.86, 4.56], [0.9, 3.68, 2.97], [4.22, 0.87, 0.02], [1.67, 9.3, 6.12], [6.86, 9.4, 1.02], [8.29, 3.36, 2.73], [0.41, 6.69, 7.57]]}}, "density": {"method": "The volume that VASP's r²SCAN gave after the learned potential's quench.", "known_error": "Against 31 measured amorphous metals it was 3% high on average, and its root-mean-square error in a change was 9%.", "g_per_cm3": 7.43}}